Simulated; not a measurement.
{"formula": "Li4MnTaO6", "space_group": "C2", "property": "orbital make-up of the electronic states", "method": {"name": "r²SCAN+U (U = 1.7 eV on Mn), with Löwdin's projections of the states", "program": "our DFT code", "known_error": "In our tests on eleven compounds of Cr to Ni, VASP's U, which acts on other orbitals than our DFT code's, gave the d states 1 to 9 points more of the valence edge, in one made the lowest empty state another band's, and moved the d states' centre up by up to 0.4 eV and the anion's p down by up to 0.6 in the five where those were compared, while another choice of orbitals often changes a share by 10 to 60% of itself."}, "notes": ["Our DFT code projects the states on free atoms' orbitals, made orthogonal by Löwdin's method, and our own script averages over energy, so counts and shares are approximate.", "A shell's centre is the mean energy of the middle 80% of its filled states, over all its element's atoms, and its marks are the means around their 10% and 90% points. Its count includes its share of the bonds, so a formally empty shell has one too.", "What a shell has below the lowest energy that is counted, as in the 2s bands of N, O and F, is left out, so its count can be short.", "Energies are from the valence-band top, and states are counted down to −12 eV. A shell may have gaps between its marks, so its centre is a mean and needn't be a level. Weight in a distant band can pull a mark far out, and the centre too.", "The U lowers the filled states of the shell that it acts on and raises the empty ones, so these figures depend on its size.", "The shares of the highest filled and the lowest empty state are means over any states that are degenerate with them. Those within 0.3 eV can differ, since a flatter band nearby can outweigh that state.", "The rest of the states lies in shells that aren't named, such as most elements' outer s, or in no orbital, as between the atoms. Most metals' empty p shells aren't projected on, so their neighbours' counts and shares take in part of that weight.", "These states are calculated without spin–orbit coupling, which would split Ta 5d.", "The remaining notes are on the crystal's structure and ground state.", "In our tests on oxides, the gap in r²SCAN with a U missed measured ones by 0.5 eV on average, and was about as often too wide as too narrow.", "r²SCAN+U can choose the wrong magnetic order, or give one to a crystal that really has none."], "caution": "The crystal's structure or ground state is in some doubt; see the notes after the results.", "structure": {"cell": {"a": 5.079, "b": 9.017, "c": 5.079, "beta": 108.01}, "sites": [["Li", "2a", 0, 0, 0], ["Li", "2a", 0, 0.3158, 0], ["Li", "2a", 0, 0.6671, 0], ["Li", "2b", 0, 0.1653, 0.5], ["Mn", "2b", 0, 0.8331, 0.5], ["Ta", "2b", 0, 0.5024, 0.5], ["O", "4c", 0.2378, 0.4877, 0.2601], ["O", "4c", 0.2314, 0.6554, 0.7375], ["O", "4c", 0.2438, 0.8395, 0.2802]], "relaxed_in": "r²SCAN+U (U = 1.7 eV on Mn)", "starting_structure": "a calculated one from the Open Quantum Materials Database"}, "values": {"filled_shells": {"Mn 3d": {"electrons_per_atom": 4.9, "centre_eV": -4.13, "lower_mark_eV": -6.2, "upper_mark_eV": -1.3}, "Ta 5d": {"electrons_per_atom": 2.4, "centre_eV": -5.3, "lower_mark_eV": -6.3, "upper_mark_eV": -3.5}, "O 2p": {"electrons_per_atom": 5.1, "centre_eV": -3.75, "lower_mark_eV": -5.8, "upper_mark_eV": -2.1}}, "shares_within_0.3_eV_of_the_valence_band_top_percent": {"O 2p": 54, "Mn 3d": 40, "Ta 5d": 2, "the rest": 3}, "shares_within_0.3_eV_of_the_conduction_band_bottom_percent": {"Mn 3d": 53, "O 2p": 37, "Ta 5d": 3, "the rest": 6}, "shares_of_the_highest_filled_state_percent": {"O 2p": 59, "Mn 3d": 38, "Ta 5d": 1, "the rest": 3}, "shares_of_the_lowest_empty_state_percent": {"Mn 3d": 55, "O 2p": 33, "Ta 5d": 4, "the rest": 9}, "other_spins_edge_below_the_valence_band_top_eV": 1.82, "other_spins_edge_above_the_conduction_band_bottom_eV": 1.24, "top_and_bottom_have_opposite_spins": false}, "ground_state": {"method": "r²SCAN+U", "program": "our DFT code", "energy_above_hull_meV_per_atom": 32, "magnetic_order": "ferromagnetic", "kind_of_order_is_decided_in_this_method": false}, "notes_on_the_results": {"notes": ["The remaining notes are on the crystal's structure and ground state.", "The magnetic order is undecided, since the lowest states are too close to rank with confidence.", "The gap depends on the order: in r²SCAN+U and on the same k-points, another state, with opposed spins and no net moment, has a gap that is 0.23 eV wider.", "The electrons with a U may settle in several states, and this is the lowest that a search found in this cell."]}, "run_times": {"this_property": ["Our DFT code, r²SCAN+U single point with density of states (12 atoms, 180 k-points, 2,028-point k-mesh for the density of states, spin-polarised): 1.8 min on 16 vCPUs (Intel Xeon)."]}}